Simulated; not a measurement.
{"formula": "ErHCl", "space_group": "R-3m", "property": "plasma frequency and Fermi velocity", "method": {"name": "r²SCAN+rVV10", "program": "Our DFT code and BoltzTraP2 26.3.1", "known_error": "In our tests on 28 metals, its plasma frequencies missed the measured ones by 13% in the median and were mostly too high, most of all in the magnets Fe and FeSn, at 1.7 and 2.6 times the measured."}, "notes": ["BoltzTraP2 interpolated the bands from 595 irreducible k-points. The sums over the Fermi surface are at 300 K, without spin–orbit coupling. The plasma frequency is Drude's, unscreened. All electrons are taken to have one mean free path λ, which isn't calculated. Correlations that make electrons heavier are left out.", "The remaining notes are on the crystal's structure and ground state.", "Er is calculated as trivalent, with its 4f electrons held in the core, so their moment and levels are left out. Its PAW file is pslibrary's, regenerated with an added f projector that was set by agreement with VASP."], "structure": {"cell": {"a": 3.676, "c": 26.955}, "sites": [["Er", "6c", 0, 0, 0.1172], ["H", "6c", 0, 0, 0.1971], ["Cl", "6c", 0, 0, 0.3885]], "relaxed_in": "r²SCAN+rVV10", "starting_structure": "a measured one from the Crystallography Open Database"}, "values": {"plasma_frequency_eV": 1.62, "rms_fermi_velocity_1e5_m_per_s": 3.27, "resistivity_times_mean_free_path_1e-16_ohm_m2": 75.0, "lowest_plasma_frequency_eV": 0.43, "highest_plasma_frequency_eV": 1.96, "resistivity_times_mean_free_path_along_best_axis_1e-16_ohm_m2": 53.1, "resistivity_times_mean_free_path_along_worst_axis_1e-16_ohm_m2": 431}, "ground_state": {"method": "r²SCAN+rVV10", "program": "our DFT code", "energy_above_hull_meV_per_atom": 0, "magnetic_order_without_4f_moments": "none"}, "notes_on_the_results": {"notes": ["The plasma frequency is 1.96 eV in the ab plane and 0.43 along c, with a root mean square of 1.62.", "The resistivity times λ is 53.1 × 10⁻¹⁶ Ω m² in the ab plane and 431 along c, with a harmonic mean of 75.0."]}, "run_times": {"this_property": ["Our DFT code, r²SCAN+rVV10 single point with band energies (6 atoms, 512 k-points, bands at 88 k-points): 8 s on 4 vCPUs (AMD EPYC).", "Our DFT code, r²SCAN+rVV10 single point with band energies, 4 runs (6 atoms, 512 k-points): from 5 s (bands at 256 k-points) to 7 s (bands at 320 k-points) on 16 vCPUs (AMD EPYC), summing to 26 s.", "BoltzTraP2, band interpolation and Boltzmann transport, 3 runs (6 atoms, 2 bands): from 2 s (88 irreducible k-points) to 4 s (595 irreducible k-points) on 4 vCPUs (AMD EPYC), summing to 9 s.", "Together these used 8.1 vCPU-minutes."]}}